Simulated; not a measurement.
{"formula": "K2PaTiTe4", "space_group": "P2/m", "property": "band gap", "method": {"name": "HSE06, without phonons or spin–orbit coupling", "program": "dft", "known_error": "We have no test on such magnets, and in our tests on four magnetic dioxides of actinides HSE06 missed the measured gap by 0.3 eV on average."}, "notes": ["Whether the gap is direct is judged in the zone of the magnetic cell, which is twice as large as the crystal's primitive cell and folds its bands.", "HSE06 can hold up moments and open a false gap in a compound that is really a metal, as many with one d electron or a mixed valence are.", "HSE06 with spin–orbit coupling isn't set up here for magnets.", "Spin–orbit coupling, which is left out, splits a partly filled f shell, and may change this gap markedly.", "The remaining notes are on the crystal's structure and ground state.", "Few compounds of Pa have been made, so a missing competing phase is likelier than usual.", "A partly filled 5f shell has several states in r²SCAN, and a calculation can end in one that is up to 0.1 eV per atom above the lowest, with another gap and another ranking of the magnetic orders. In our tests, r²SCAN's volumes for metals with moments on uranium, plutonium or americium ran from 6% too small to 15% too large.", "The ground state's moments on protactinium are the spins alone, without the orbital moments that spin–orbit coupling brings. The real moments on protactinium, and their order, may be quite different, and in many such metals they vanish.", "DFT can miss strong correlation in the 5f bands of protactinium, so the real states at the Fermi level may be quite different.", "The ground state's two gaps alone don't show whether spin–orbit coupling has inverted the bands.", "r²SCAN+rVV10 can give a metal moments that are too large, or that the real one lacks, and can choose the wrong order."], "caution": "Some of these results are doubtful; see the notes after them.", "values": {"band_gap_eV": 0.81, "gap_type": "indirect", "least_direct_gap_eV": 0.92, "band_gap_with_spin_orbit_eV": null}, "structure": {"cell": {"a": 7.422, "b": 4.314, "c": 8.591, "beta": 106.88}, "sites": [["K", "1a", 0, 0, 0], ["K", "1e", 0.5, 0.5, 0], ["Pa", "1f", 0, 0.5, 0.5], ["Ti", "1g", 0.5, 0, 0.5], ["Te", "2m", 0.2509, 0, 0.7139], ["Te", "2n", 0.2793, 0.5, 0.2988]], "relaxed_in": "r²SCAN+rVV10", "starting_structure": "a calculated one from the Alexandria database"}, "ground_state": {"method": "r²SCAN+rVV10", "program": "dft", "energy_above_hull_meV_per_atom": 37, "band_gap_eV": 0.0, "band_gap_with_spin_orbit_eV": 0.09, "magnetic_order": "antiferromagnetic", "kind_of_order_is_decided_in_this_method": false}, "notes_on_the_results": {"notes": ["HSE06's state is the lower of two that were found with the d or f orbitals filled differently, by 4 meV per atom.", "The structure was relaxed as a metal's, since r²SCAN+rVV10 leaves it no gap.", "The remaining notes are on the crystal's structure and ground state.", "The magnetic order is undecided, since the lowest states are too close to rank with confidence.", "The ground state's bands, in r²SCAN+rVV10, touch or overlap only slightly, and that functional can close a real gap."]}, "run_times": {"this_property": ["HSE06 single point with band energies, 3 runs (16 atoms, 32 k-points, spin-polarised): from 15 min (bands at 7 k-points) to 25 min (bands at 6 k-points) on 32 vCPUs (Intel Xeon), summing to 56 min.", "PBEsol+U single point, with its SCF unconverged (16 atoms, 6 k-points, spin-polarised): 3.5 min on 4 vCPUs (Intel Xeon).", "PBEsol+U single point, 2 runs (16 atoms, 6 k-points, spin-polarised): 35 s to 6.4 min each on 4 vCPUs (Intel Xeon).", "PBEsol+U search for the lowest filling of the orbitals (16 atoms, 6 k-points, spin-polarised, light settings): 4.1 min on 4 vCPUs (Intel Xeon).", "Together these used 31 vCPU-hours."]}}